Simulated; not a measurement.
{"formula": "LiSeH", "space_group": "Ama2", "property": "relaxed structure and formation energy", "method": {"name": "r²SCAN", "program": "dft", "known_error": "On compounds other than oxides and halides in our tests, it missed measured formation enthalpies by 0.06 eV per atom and volumes by 1.6% on average. Its competing phases and elements may have used any of our builds. Put on one zero, their energies agreed within 0.13 meV per atom in nine of ten, but about one magnetic run in fifty ended in another state."}, "notes": ["The hull is built from a list of measured and predicted phases of these elements, in the same method. Most of those were relaxed by a learned potential and then loosely by DFT, which in a few left the potential's cell as it was.", "The formation energy leaves out zero-point energy, which matters with so much hydrogen.", "The formation energy is relative to bcc Li, H₂ molecules and trigonal Se.", "The gap in r²SCAN is typically 20 to 30% too narrow, by our tests."], "structure": {"cell": {"a": 6.378, "b": 5.915, "c": 5.836}, "sites": [["Li", "4a", 0, 0, 0], ["H", "4b", 0.25, 0.0678, 0.4433], ["Se", "4b", 0.25, 0.2396, 0.2623]], "relaxed_in": "r²SCAN", "before_relaxation": {"source": "a calculated one, made by putting other elements into a structure from the Materials Project or the Crystallography Open Database and relaxing it with the learned potential PET-OMat", "space_group": "Ama2", "cell": {"a": 6.46, "b": 5.963, "c": 5.826}, "sites": [["Li", "4a", 0, 0, 0], ["H", "4b", 0.25, 0.0758, 0.4482], ["Se", "4b", 0.25, 0.2421, 0.259]]}}, "values": {"formation_energy_eV_per_atom": -0.739, "energy_above_hull_meV_per_atom": 0, "cohesive_energy_eV_per_atom": 2.89, "band_gap_eV": 3.17, "gap_is_direct": true, "least_direct_gap_eV": 3.17, "density_g_per_cm3": 2.62, "volume_Å3_per_atom": 18.35, "magnetic_order": "none", "dimensions_of_bonding": 3, "is_polar": true, "nearest_neighbours_Å": {"H–Se": 1.47, "Li–Se": 2.62}, "neighbours": {"Li": "4 Se (2 at 2.62 and 2 at 2.63 Å) [LiSe₄ tetrahedron, angles 105 to 116°]", "H": "1 Se at 1.47 Å, facing 1 Se at 2.69 Å (Se–H···Se 178°)", "Se": "1 H at 1.47 Å and 4 Li (2 at 2.62 and 2 at 2.63 Å)"}, "shortest_distances_of_other_pairs_Å": {"Li–Li": 3.19}, "lowest_mixture_of_other_formulas": [{"formula": "H2Se", "space_group": "Pbcm", "share_of_atoms": 0.5, "formation_energy_eV_per_atom": -0.017, "structure_is_by_analogy": true}, {"formula": "Li2Se", "space_group": "Fm-3m", "share_of_atoms": 0.5, "formation_energy_eV_per_atom": -1.429, "structure_is_from": "the Materials Project"}], "energy_above_that_mixture_meV_per_atom": -16}, "notes_on_the_results": {"notes": ["DFT reaches this structure both by itself and after a learned potential has taken the relaxation's first steps. No distortion of lower symmetry was looked for, except any that an order of spins or orbitals brings, so the crystal may be unstable against one.", "Through its 4 Se, Li shares edges with 2 Li, and corners with 8 Li (Li–Se–Li 105 to 176°).", "Another structure of this formula, one built by analogy with a form of LiHS, in space group Pmc2_1, is level with the crystal, and has nearly the same volume.", "No moments survive from a start with parallel spins.", "The band gap is direct, at Γ."]}, "run_times": {"relaxation_and_ground_state": ["r²SCAN single point, 3 runs (6 atoms): from 8 s (392 k-points) to 14 s (96 k-points, spin-polarised) on 4 vCPUs (Intel Xeon), summing to 35 s.", "r²SCAN relaxation, 2 runs (6 atoms): 6 s (75 k-points, 4 steps) and 11 s (96 k-points, 8 steps) on 4 vCPUs (Intel Xeon).", "r²SCAN single point with band energies, 2 runs (6 atoms, 96 k-points): 6 s (bands at 109 k-points) and 6 s (bands at 4 k-points) on 4 vCPUs (Intel Xeon).", "Together these used 4.3 vCPU-minutes."]}}